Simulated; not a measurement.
{"formula": "C5H11NO2S", "space_group": "C2/c", "property": "band gap", "method": {"name": "HSE06, without phonons or spin–orbit coupling, but for the values that name the coupling", "program": "dft", "known_error": "In our tests on crystals of molecules or rare-gas atoms, HSE06's gap was 2 to 4.6 eV narrower than our G₀W₀'s and 3.8 narrower than one measured band gap, though 0.3 above one edge of absorption."}, "notes": ["Coordinates of k are in the reciprocal axes of the conventional cell."], "values": {"band_gap_eV": 5.03, "gap_type": "indirect", "valence_top_at": "zone-boundary point k = (0.5, 0.5, 0)", "conduction_bottom_at": "zone-boundary point k = (1, 0, 0)", "least_direct_gap_eV": 5.36, "least_direct_gap_at": "zone-boundary point k = (1, 0, 0)", "band_gap_with_spin_orbit_eV": 5.03}, "structure": {"cell": {"a": 30.525, "b": 4.664, "c": 9.729, "beta": 92.97}, "sites": [["C", "8f", 0.0422, 0.1584, 0.1075], ["C", "8f", 0.1087, 0.1829, 0.928], ["C", "8f", 0.1292, 0.3201, 0.8047], ["C", "8f", 0.1738, 0.1928, 0.7739], ["C", "8f", 0.1943, 0.374, 0.6632], ["H", "8f", 0.0092, 0.2249, 0.1313], ["H", "8f", 0.0423, 0.073, 0.591], ["H", "8f", 0.0649, 0.2156, 0.1935], ["H", "8f", 0.1044, 0.0486, 0.4146], ["H", "8f", 0.1075, 0.2969, 0.7122], ["H", "8f", 0.1294, 0.2176, 0.0219], ["H", "8f", 0.1335, 0.4503, 0.3246], ["H", "8f", 0.171, 0.0291, 0.2394], ["H", "8f", 0.1962, 0.0316, 0.965], ["H", "8f", 0.2017, 0.3942, 0.9485], ["H", "8f", 0.236, 0.164, 0.8693], ["O", "8f", 0.1866, 0.3017, 0.5394], ["O", "8f", 0.2157, 0.4102, 0.2036], ["N", "8f", 0.2039, 0.1965, 0.8987], ["S", "8f", 0.0557, 0.3439, 0.9526]], "relaxed_in": "r²SCAN+rVV10", "starting_structure": "a measured one from the Crystallography Open Database"}, "ground_state": {"method": "r²SCAN+rVV10", "program": "dft", "energy_above_hull_meV_per_atom": 96, "band_gap_eV": 4.02, "magnetic_order": "none"}, "notes_on_the_results": {"notes": ["Spin–orbit coupling doesn't change the gap in r²SCAN on this structure, and so is taken not to change HSE06's."]}, "run_times": {"this_property": ["HSE06 single point with band energies (80 atoms, 10 k-points, bands at 5 k-points): 54 s on 32 vCPUs (Intel Xeon).", "r²SCAN single point, 2 runs (80 atoms): 11 s (25 k-points) and 14 s (60 k-points) on 16 vCPUs (AMD EPYC).", "r²SCAN single point with band energies, 2 runs (80 atoms, 25 k-points): 12 s (bands at 28 k-points) and 18 s (bands at 40 k-points) on 16 vCPUs.", "r²SCAN+SOC single point with band energies (80 atoms, 25 k-points, with a search for the band edges over many further k-points): 39 s on 16 vCPUs (Intel Xeon).", "Together these used 54 vCPU-minutes.", "Of these, the runs added for a study of the band edges with spin–orbit coupling (methods run: r²SCAN, r²SCAN+SOC) used 25 vCPU-minutes.", "A calculation may also rest on runs that weren't added for it."]}}